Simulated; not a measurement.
{"formula": "Cr4PuS8", "space_group": "R-3m", "property": "relaxed structure and formation energy", "method": {"name": "r²SCAN", "program": "dft", "known_error": "On compounds of Pa to Cm in our tests, with or without rVV10, it missed over 50 measured formation enthalpies by 0.07 to 0.08 eV per atom and 147 volumes by 2.2% on average."}, "notes": ["A learned potential took the relaxation's first steps, and DFT finished it. No distortion of lower symmetry was looked for, except any that an order of spins or orbitals brings, so the crystal may be unstable against one.", "The values with spin–orbit coupling rest on a further run, with no atom moved and the spins started along c. All the others leave it out. With Pa to Cm we haven't tested the coupling's effect on the formation energy against measurement, and it can differ much between functionals and between programs.", "The hull is built from a list of measured and predicted phases of these elements, in the same method. Most of those were relaxed by a learned potential and then loosely by DFT, which in a few left the potential's cell as it was.", "In our tests the cohesive energies of 22 transition metals missed by 0.4 eV per atom on average, and a compound carries its elements' errors in proportion.", "In our tests the cohesive energies of Th to Cm missed by up to 1 eV per atom.", "The density takes Pu's mass number as 244.", "A label such as Cr1 counts that element's sites, in the structure's order.", "Our list of phases has no other structure of this formula, so none was compared.", "A partly filled 5f shell has several states in r²SCAN, and a calculation can end in one that is up to 0.1 eV per atom above the lowest, with another gap and another ranking of the magnetic orders.", "The moments on plutonium are the spins alone, without the orbital moment, which opposes the spin and is usually as large or larger. The real moments on plutonium, and their order, may be quite different, or they may vanish. With five 5f electrons plutonium's real moment is about 1 μB at most, and with six it is zero, so a larger spin here doesn't mean a larger real moment.", "Plutonium has no stable isotope, so this crystal is radioactive.", "Without a U, r²SCAN can turn an insulating sulfide or selenide with moments into a metal, as r²SCAN did GaV₄S₈ in our tests, though most such metals had no gap in HSE06 either.", "r²SCAN can give a metal moments that are too large, or that the real one lacks, and can choose the wrong order."], "caution": "Some of these results are doubtful; see the notes after them.", "values": {"formation_energy_eV_per_atom": -1.191, "energy_above_hull_meV_per_atom": 35, "cohesive_energy_eV_per_atom": 4.33, "band_gap_eV": 0.0, "states_at_fermi_level_per_eV_per_atom": 0.29, "unenhanced_sommerfeld_coefficient_mJ_per_K2_per_mol_of_atoms": 0.67, "density_g_per_cm3": 4.54, "volume_Å3_per_atom": 19.91, "magnetic_order": "ferrimagnetic", "kind_of_order_is_decided_in_this_method": false, "net_moment_μB_per_formula_unit": 10.0, "formation_energy_with_spin_orbit_eV_per_atom": -1.19, "band_gap_with_spin_orbit_eV": 0.0, "states_at_fermi_level_with_spin_orbit_per_eV_per_atom": 0.28, "dimensions_of_bonding": 3, "is_polar": false, "nearest_neighbours_Å": {"Cr–S": 2.39, "Pu–S": 2.69}, "neighbours": {"Cr1": "6 S at 2.39 Å [CrS₆ octahedron]", "Cr2": "6 S (2 at 2.39 and 4 at 2.42 Å) [CrS₆ octahedron, angles 87 to 93°]", "Pu": "6 S at 2.69 Å [PuS₆ octahedron, angles 82 to 98°]", "S1": "3 Cr at 2.39 Å", "S2": "3 Cr (1 at 2.39 and 2 at 2.42 Å) and 1 Pu at 2.69 Å"}, "shortest_distances_of_other_pairs_Å": {"Cr–Cr": 3.48, "Cr–Pu": 3.69}, "lowest_mixture_of_other_formulas": [{"formula": "Cr2S3", "space_group": "R-3", "share_of_atoms": 0.769, "formation_energy_eV_per_atom": -1.044, "structure_is_from": "the Materials Project"}, {"formula": "Pu3S5", "space_group": "Pnma", "share_of_atoms": 0.154, "formation_energy_eV_per_atom": -2.052, "structure_is_by_analogy": true}, {"formula": "PuS3", "space_group": "P2_1/m", "share_of_atoms": 0.077, "formation_energy_eV_per_atom": -1.395, "structure_is_by_analogy": true}], "energy_above_that_mixture_meV_per_atom": 35}, "structure": {"cell": {"a": 6.951, "c": 18.56}, "sites": [["Cr", "3a", 0, 0, 0], ["Cr", "9e", 0.5, 0, 0], ["Pu", "3b", 0, 0, 0.5], ["S", "6c", 0, 0, 0.2632], ["S", "18h", 0.1643, 0.8357, 0.0721]], "relaxed_in": "r²SCAN", "before_relaxation": {"source": "a calculated one from the Alexandria database", "space_group": "R-3m", "cell": {"a": 6.996, "c": 18.444}, "sites": [["Cr", "3a", 0, 0, 0], ["Cr", "9e", 0.5, 0, 0], ["Pu", "3b", 0, 0, 0.5], ["S", "6c", 0, 0, 0.2637], ["S", "18h", 0.1651, 0.8349, 0.0709]]}}, "notes_on_the_results": {"notes": ["The states at the Fermi level are averaged over about 0.1 eV. Its bands overlap so little that this average may be what gives it most of them, so they and the Sommerfeld coefficient are only rough.", "Through its 6 S, Cr1 shares edges with 6 Cr, and corners with 6 Pu. Through its 6 S, Cr2 shares edges with 6 Cr and 2 Pu. Through its 6 S, Pu shares edges with 6 Cr, and corners with 6 Cr.", "The formation energy is relative to antiferromagnetic bcc Cr, distorted δ-Pu (not its usual form, antiferromagnetic in r²SCAN, unlike the real metal) and orthorhombic S₈.", "The magnetic order is undecided, since the lowest states are too close to rank with confidence.", "A distortion to a lower symmetry strains the crystal by up to 0.5% and shifts atoms by up to 0.01 Å, which is averaged out in the structure that is given.", "Any gap is under 0.05 eV, as the valence and conduction bands touch or nearly do. They are at most 0.02 eV apart. r²SCAN puts the filled 5f levels of plutonium too high and the empty ones too low, which can close a gap, and then makes its magnetic order unreliable.", "With spin–orbit coupling any gap is at most 0.01 eV."]}, "run_times": {"relaxation_and_ground_state": ["The learned potential PET-OMat, first guess at the structure, which DFT may not use (13 atoms): 11 s on 4 vCPUs (AMD EPYC).", "r²SCAN single point (13 atoms, 50 k-points, spin-polarised): 83 s on 4 vCPUs (Intel Xeon).", "r²SCAN single point, 22 runs (spin-polarised): from 24 s (13 atoms, 6×6×6 k-mesh, light settings) to 17 min (26 atoms, 256 k-points) on 16 vCPUs (Intel Xeon), summing to 83 min.", "r²SCAN relaxation, 6 runs (spin-polarised): from 51 s (13 atoms, 162 k-points, 2 steps) to 20 min (26 atoms, 72 k-points, 10 steps) on 16 vCPUs (Intel Xeon), summing to 34 min.", "r²SCAN single point with band energies, 4 runs (13 atoms, 7×7×7 k-mesh, spin-polarised): from 2.1 min (bands at 10 k-points) to 2.5 min (bands at 20 k-points) on 16 vCPUs (Intel Xeon), summing to 9.2 min.", "r²SCAN single point with density of states, 2 runs (13 atoms, 75 k-points, 600-point k-mesh for the density of states, spin-polarised): 87 s to 2.0 min each on 16 vCPUs (Intel Xeon).", "r²SCAN+SOC single point with density of states, 2 runs (13 atoms, 75 k-points, 600-point k-mesh for the density of states): 3.5 to 21 min each on 16 vCPUs.", "r²SCAN+SOC single point with band energies, 2 runs (13 atoms, 75 k-points, bands at 18 k-points): 3.4 to 24 min each on 16 vCPUs (Intel Xeon).", "Together these used 49 vCPU-hours."]}}